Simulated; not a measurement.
{"formula": "MgNbGe", "space_group": "P4/nmm", "property": "optical response and colour of a metal", "method": {"name": "r²SCAN", "program": "dft", "known_error": "In our tests on 21 metals, its reflectance near 633 nm missed the measured one by 4 percentage points in the median, but by 19 to 28 in copper, TiN and AuAl₂, and in an earlier test by 38 in VN."}, "notes": ["The spectrum is that of independent particles, without local fields or spin–orbit coupling. The free electrons' damping isn't calculated, but taken as 0.1 eV. The transitions between bands are smeared by 0.1 eV, and their lifetimes, which would smooth peaks and dips, are left out.", "A reflectance is a flat surface's at normal incidence, and the colour is that of its mirror reflection in daylight. They and ε are means over polarisations. The film is free-standing and has that mean ε, and the sunlight is AM1.5G. The sphere is far smaller than the wavelength, and a value for a range is a mean over photon energy. The dip is the lowest clear local minimum from 390 to 750 nm, and its place is only rough.", "The lowest plasmon is taken as the first energy at which ε₁ rises through zero with an ε₂ under 2, or under 5 if that zero is sharp. The strongest peak of energy loss can lie far higher. Over 8 eV ε₁ often grazes zero, so the plasmon can be many eV wide, and another zero could have counted. Its energy hasn't been tested against measurement."], "values": {"unscreened_plasma_energy_of_free_electrons_eV": 4.03, "least_unscreened_plasma_energy_over_polarisations_eV": 1.67, "polarisation_of_plasmon_and_onset": "across c", "lowest_plasmon_eV": 16.94, "interband_onset_eV": null, "reflectance_percent": {"450 nm": 48, "550 nm": 50, "633 nm": 46, "650 nm": 46}, "permittivity_at_633_nm": {"ε1": 15, "ε2": 17}, "dip_in_reflectance": {"wavelength_nm": 480, "reflectance_percent": 46}, "interband_ε2": {"0.5 eV": 14, "0.75 eV": 11, "1 eV": 9.1, "1.25 eV": 8.5, "1.5 eV": 9.1, "2 eV": 17, "3 eV": 19, "5 eV": 12}, "colour_CIELAB": {"L*": 75, "a*": -3, "b*": 1, "C*": 3}, "sunlight_absorbed_by_an_opaque_piece_percent": 52, "daylight_through_a_10_nm_film_percent": 21, "width_of_hyperbolic_range_eV": 0.37, "absorption_of_a_small_sphere_in_water_um2_per_um3": {"400 to 700 nm": 9.1, "700 to 1350 nm": 5.7}, "mean_interband_ε2_from_800_to_2500_nm": 10}, "structure": {"origin_choice": 2, "cell": {"a": 3.99, "c": 7.034}, "sites": [["Mg", "2c", 0.25, 0.25, 0.3436], ["Nb", "2a", 0.75, 0.25, 0], ["Ge", "2c", 0.25, 0.25, 0.7314]], "relaxed_in": "r²SCAN", "starting_structure": "a calculated one from the Alexandria database"}, "ground_state": {"method": "r²SCAN", "program": "dft", "energy_above_hull_meV_per_atom": 75, "magnetic_order": "none"}, "notes_on_the_results": {"notes": ["The free electrons' plasma energy is 4.03 eV (4.8 across c and 1.7 along c). The plasmon is given for light polarised across c, where the crystal conducts best. That polarisation's ε₁ first rises through zero at 1.13 eV, but with an ε₂ of 9.3 that is too damped to count as a plasmon. The lowest zero that is sharp, or has little loss, is the plasmon at 16.94 eV.", "Up to 8 eV, the mean ε₂ of the transitions between bands has local peaks of 22 at 2.3 eV, 20 at 3.1 eV and 17 at 4.1 eV. For light polarised across c, the ε₂ of the transitions between bands is already over 1 at 0.3 eV, the lowest energy that is looked at, so no onset is given. A clear window, in which it stays under 1 just above the plasmon, is looked for only where the plasmon lies under 5 eV.", "Between 0.5 and 5 eV, a small sphere of it in water absorbs with its most prominent peak at 1.10 eV, where its cross-section for each volume is 8.6 μm² per μm³ and ε is −1.2 + 9.6i for the polarisation that absorbs most. By 5 eV that cross-section has risen further, to 46. The sphere's plasmon needs ε₁ near −3.5 and a small ε₂.", "From 0.49 eV to 0.86 eV the crystal is hyperbolic: ε₁ is negative for one polarisation and positive for another, and in both larger in size than ε₂. The loss matters least at 0.64 eV, where ε is −38 + 23i across c and 15 + 9.9i along c. Its lower end is set by the positive ε₁, and just beyond it ε is 8.5 + 9.2i along c. Its upper end is set by the negative ε₁, and just beyond it ε is −14 + 14i across c."]}, "run_times": {"this_property": ["r²SCAN single point with independent-particle optics (6 atoms, 512 k-points, 82 bands, k·p interpolation between the k-points): 43 s on 4 vCPUs (AMD EPYC)."]}}